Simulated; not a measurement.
{"formula": "Sc6PdSi2", "space_group": "P-62m", "property": "a calculation that gave no result", "of": {"calculation": "magnetocrystalline anisotropy", "settings": {"functional": "r2SCAN", "self-consistent": false}}, "method": {"name": "magnetocrystalline anisotropy, for the crystal as relaxed in r²SCAN", "program": "dft"}, "notes": ["The remaining notes are on the crystal's structure and ground state.", "r²SCAN can give a metal moments that are too large, or that the real one lacks, and can choose the wrong order."], "structure": {"cell": {"a": 7.42, "c": 3.869}, "sites": [["Sc", "3f", 0.409, 0, 0], ["Sc", "3g", 0.7409, 0, 0.5], ["Pd", "1a", 0, 0, 0], ["Si", "2d", "1/3", "2/3", 0.5]], "relaxed_in": "r²SCAN", "starting_structure": "a calculated one from the Open Quantum Materials Database"}, "ground_state": {"method": "r²SCAN", "program": "dft", "energy_above_hull_meV_per_atom": 69, "magnetic_order": "ferromagnetic"}, "notes_on_the_results": {"notes": ["The anisotropy is not settled, since the spins' response to spin–orbit coupling could not be solved."]}, "run_times": {"this_calculation": ["r²SCAN single point with force-theorem magnetic anisotropy, stopped by an error (9 atoms, 250 k-points, spin-polarised): 39 s on 16 vCPUs (Intel Xeon)."]}}